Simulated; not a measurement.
{"formula": "CuCoPtS4", "space_group": "Imma", "property": "spin–orbit splittings at the band edges", "method": {"name": "r²SCAN with spin–orbit coupling", "program": "dft", "known_error": "In our tests on 11 semiconductors with no atom heavier than tellurium, r²SCAN's split-off energies were typically 5% under the measured ones (in Carrier and Wei, arXiv:cond-mat/0403409), while its gaps are usually too narrow, and its spin splittings have had only one test against measurement (Sakano et al., arXiv:1205.3005)."}, "notes": ["The bands, and so the gap, were made self-consistent with spin–orbit coupling, with no atom moved.", "The crystal has an inversion, which with time reversal keeps every level twofold, so no band's spins are split.", "Coordinates of k are in the reciprocal axes of the conventional cell.", "The remaining notes are on the crystal's structure and ground state.", "r²SCAN puts Cu's and Ag's filled d levels too high, so such a compound's gap is typically 0.6 to 1.1 eV too narrow, and can close."], "structure": {"cell": {"a": 6.775, "b": 6.952, "c": 9.717}, "sites": [["Cu", "4e", 0, 0.25, 0.6305], ["Co", "4c", 0.25, 0.25, 0.25], ["Pt", "4a", 0, 0, 0], ["S", "8h", 0, 0.0297, 0.2445], ["S", "8i", 0.2369, 0.25, 0.0171]], "relaxed_in": "r²SCAN", "starting_structure": "a calculated one from the Alexandria database"}, "values": {"r²SCAN_gap_without_the_coupling_eV": 0.63, "r²SCAN_gap_with_the_coupling_eV": 0.67, "valence_top_at": "Γ", "conduction_bottom_at": "near k = (0.52, 0.44, 0)", "valence_spin_splitting_meV": 0, "valence_spin_splitting_coefficient_α_eV_Å": 0, "conduction_spin_splitting_meV": 0, "conduction_spin_splitting_coefficient_α_eV_Å": 0}, "ground_state": {"method": "r²SCAN", "program": "dft", "energy_above_hull_meV_per_atom": 0, "magnetic_order": "none"}, "notes_on_the_results": {"notes": ["Without the coupling, the valence edge at Γ has three levels within 125 meV. With it, the second pair of levels there lies 77 meV lower than the first, and the third 144 meV lower. The closest fit to one threefold level has a split-off energy of 59 meV. That doesn't count as a value, since unrelated levels can fit an energy so far under their spread by chance.", "Without the coupling, the conduction edge isn't a threefold level that lies clear of the other bands, so it gets no split-off energy."]}, "run_times": {"this_property": ["r²SCAN+SOC single point with band energies (14 atoms, 72 k-points, with a search for the band edges over many further k-points): 20 s on 16 vCPUs (AMD EPYC)."]}}